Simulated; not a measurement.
{"material": "amorphous SiO₂/largely crystalline HfO₂ with an oxide layer of 75% C and 25% Ag", "family": "dipole layers between amorphous silica and largely crystalline hafnia", "design": {"dopant": "C", "codopant": "Ag", "share": 25}, "added_cations_1e14_per_cm2": {"Ag": 1.81, "C": 5.44}, "method": "Learned potentials made this structure. NEP89 quenched the two films, and PET-MAD relaxed them, and then, with every mass set to 25 u, melted the middle of the stack at 5000 K, held it at 3200 K for 4.5 ps, cooled it to 1400 K in 9 ps and then to 100 K, and relaxed it. r²SCAN at 500 eV (PAW, Γ point, dipole correction) then relaxed it for up to 12 steps, towards 0.12 eV/Å. Atoms tagged 0 stayed where the potentials put them, and those tagged 2 moved as one body. The undoped stacks' and crystalline oxides' values were calculated beforehand in the DFT code, with the same PAW files. A threshold shift is the vacuum step of a blank, which is the same stack with a layer of HfO₂, less this stack's. In trials with C alone, no chain of bonds joined the silica to the hafnia in 12 of 16 cells. The shift of such a cell is that of two separate faces with the oxide between them, and not of a bonded gate stack. About half of the carbon was free CO₂.", "check_against_measurements": "This method missed its check: for six elements, differences between mean shifts were 0.32 V off, where 0.25 was allowed and predicting no change gives 0.44. That supports a large change's direction, and not its size. The other quantities are unchecked. No measured shift was compared for Ag. No measured shift was compared for C.", "limits": "There is no silicon channel, gate metal or fixed charge, and the layer was put at the interface by hand. The potentials have no explicit long-range electrostatics. PET-MAD's energies favour large dipoles more than r²SCAN's do, so it probably exaggerates differences between layers. The slab's free faces can set its gap. The melt's height is fixed by an assumed volume for each oxide, which the added thickness mostly repeats.", "note": "This is one small glass. Its step scatters from glass to glass by 0.6 to 1.2 V, depending on the layer, so only the mean of many is a prediction. A state's shares are as the DFT code divides it among the atoms, and another division would give other shares.", "zero_of_the_shifts": "The blank only adds HfO₂ to HfO₂, which should shift nothing, yet its vacuum step lies 0.26 ± 0.05 V from that of the stack with no layer, for an unknown cause. So the zero of these shifts is unsure by about that much, and those from the blank were mostly more negative than the measured ones.", "threshold_shift_of_all_cells_V": {"mean": -0.97, "standard_error": 0.121, "cells": 117, "mean_from_the_stack_with_no_layer": -0.696}, "r2SCAN": {"vacuum_step_hafnia_less_silica_eV": -1.569, "slab_gap_eV": 2.744, "highest_filled_state_shares": {"O": 0.42, "Si": 0.02, "Hf": 0.0, "C": 0.01, "Ag": 0.56}, "lowest_empty_state_shares": {"O": 0.39, "Si": 0.0, "Hf": 0.61, "C": 0.0, "Ag": 0.0}, "threshold_shift_V": 0.174, "largest_force_left_eV_per_angstrom": 1.179, "dopants": {"Ag": {"effective_coordination_number": 2.91, "oxygen_bond_angstrom": 2.262, "share_of_its_oxygens_on_Si": 0.6, "share_of_its_oxygens_on_Hf": 0.0}, "C": {"effective_coordination_number": 2.4, "oxygen_bond_angstrom": 1.219, "share_of_its_oxygens_on_Si": 0.14, "share_of_its_oxygens_on_Hf": 0.36}}, "Si_O_Si_bridges": 46, "oxygens_on_one_Si": 5, "O_O_bonds": 0}, "structure_from_the_learned_potentials": {"cell_angstrom": [10.5, 10.5, 30.0], "elements": "O O Si O Si O O O O O Si Si O O O O O O O Si O O Si O O O O O Si O O O O Si O Si O Si O O Si O O O Si O O O Si O Si Si Si Si Si O O O O O O O O O Si Si Si Si O Si O Si O O O Hf O O O O O O O Hf Hf O O O O O Hf Hf O O O O O O Hf Hf O O Hf O Hf O O Hf Hf O Hf Hf O O Hf O Hf O O Hf O O O O O O Hf O Hf O O Hf O O O Hf O Hf Hf O O Hf Hf O C Ag O O C C O C C O O O O Ag O C O O O O O", "tags": "111011001000011111000100110010101011101010011011010000000011000001111111212212121112222111212211112111111221122112221222212122221122111211222112111111111111111111111", "positions_angstrom": [[2.228, 4.859, 9.684], [8.437, 2.144, 10.936], [1.244, 0.687, 9.338], [2.556, 7.418, 8.774], [4.938, 0.682, 15.928], [6.367, 10.298, 16.053], [2.048, 0.667, 7.947], [3.734, 3.728, 6.013], [1.291, 9.649, 9.86], [0.396, 8.59, 7.729], [4.088, 7.032, 8.424], [5.14, 9.681, 6.894], [4.251, 5.845, 7.336], [2.578, 3.558, 12.03], [5.171, 1.49, 14.522], [7.707, 1.213, 17.131], [0.291, 7.255, 9.979], [7.928, 4.351, 12.463], [7.866, 5.01, 7.624], [4.957, 4.532, 6.698], [5.914, 10.472, 8.096], [8.236, 10.482, 9.363], [1.022, 4.642, 8.587], [4.654, 8.32, 7.634], [6.07, 10.364, 12.608], [6.375, 9.017, 10.285], [7.579, 8.41, 7.925], [7.849, 2.363, 8.364], [7.346, 3.285, 11.42], [9.134, 9.117, 5.852], [3.851, 9.99, 15.826], [1.551, 3.405, 7.675], [6.962, 4.078, 10.043], [1.189, 8.236, 9.077], [7.331, 7.984, 12.533], [10.146, 5.938, 10.654], [4.742, 8.144, 12.008], [7.139, 3.821, 8.444], [3.351, 5.986, 11.824], [9.204, 5.132, 5.481], [2.222, 4.964, 11.318], [6.347, 9.361, 5.819], [3.873, 10.435, 6.221], [10.199, 4.674, 9.572], [6.19, 8.914, 11.893], [7.524, 7.031, 5.738], [6.046, 5.876, 12.044], [10.307, 1.406, 9.162], [2.306, 0.413, 6.363], [2.011, 1.55, 10.468], [7.704, 5.474, 6.076], [7.001, 9.549, 8.919], [0.225, 5.644, 5.869], [2.143, 3.384, 6.133], [7.676, 8.526, 6.299], [5.615, 3.677, 7.914], [6.231, 4.824, 5.669], [2.024, 1.841, 5.63], [4.861, 6.633, 9.776], [6.11, 2.47, 12.145], [0.423, 7.21, 5.413], [0.58, 5.734, 7.463], [1.295, 9.807, 5.698], [1.266, 4.502, 5.304], [0.193, 8.676, 6.138], [4.779, 6.627, 11.404], [7.65, 6.163, 12.476], [8.714, 1.508, 9.461], [8.72, 6.336, 11.204], [5.334, 1.279, 12.907], [3.802, 1.213, 12.351], [2.457, 1.966, 11.936], [9.264, 6.877, 22.861], [7.844, 8.05, 20.541], [7.514, 9.63, 24.635], [5.767, 8.341, 24.255], [0.656, 8.388, 20.433], [2.268, 4.357, 22.671], [0.475, 0.411, 21.021], [4.018, 1.947, 24.694], [8.972, 2.513, 19.698], [7.32, 6.453, 16.916], [5.794, 0.049, 19.003], [9.27, 3.098, 24.259], [0.516, 0.513, 23.16], [5.772, 4.349, 22.674], [0.52, 1.947, 24.688], [4.035, 5.566, 21.049], [3.975, 8.237, 20.722], [7.506, 0.166, 21.009], [9.265, 8.342, 24.253], [2.338, 9.48, 20.454], [4.011, 9.631, 24.629], [7.515, 7.189, 24.682], [4.134, 0.279, 20.972], [2.471, 5.699, 18.927], [2.284, 0.717, 19.159], [5.665, 5.393, 19.003], [7.516, 5.758, 23.155], [4.047, 6.925, 19.032], [2.818, 8.666, 18.577], [0.48, 1.343, 17.057], [5.518, 4.188, 20.574], [4.046, 7.065, 16.992], [2.229, 4.579, 20.464], [4.013, 7.191, 24.681], [4.016, 4.386, 24.627], [2.855, 8.512, 16.626], [9.451, 9.278, 20.648], [0.511, 9.632, 24.626], [4.014, 5.76, 23.155], [7.558, 1.156, 19.195], [5.889, 7.924, 19.027], [7.52, 1.945, 24.696], [4.016, 0.513, 23.167], [0.518, 4.388, 24.622], [4.252, 1.436, 19.178], [5.77, 9.6, 22.676], [2.266, 6.88, 22.857], [5.77, 3.095, 24.262], [2.269, 1.627, 22.873], [0.801, 3.284, 19.792], [5.766, 6.874, 22.865], [0.496, 5.499, 21.086], [2.263, 9.603, 22.671], [9.268, 4.352, 22.672], [2.269, 3.099, 24.257], [5.769, 1.624, 22.88], [7.364, 6.519, 19.304], [1.296, 6.676, 16.482], [9.266, 1.628, 22.875], [7.517, 0.51, 23.168], [9.322, 10.46, 19.018], [4.534, 1.617, 17.174], [2.517, 7.89, 14.358], [2.265, 8.343, 24.25], [8.563, 10.124, 15.824], [5.784, 9.272, 20.556], [0.515, 5.762, 23.149], [7.52, 4.386, 24.63], [9.26, 9.603, 22.674], [0.345, 1.408, 19.243], [9.47, 4.373, 20.408], [0.516, 7.192, 24.677], [2.198, 8.438, 13.374], [8.327, 8.3, 14.681], [6.132, 2.526, 19.654], [8.313, 6.253, 13.983], [7.142, 5.41, 16.405], [0.841, 1.74, 14.226], [1.846, 8.974, 12.428], [7.593, 0.214, 16.323], [1.729, 5.583, 16.471], [0.995, 9.709, 16.615], [9.049, 5.541, 18.91], [0.338, 2.744, 14.668], [1.024, 0.597, 14.946], [9.622, 4.487, 14.074], [2.102, 4.505, 16.359], [0.787, 0.398, 16.309], [3.729, 3.148, 20.141], [0.742, 5.46, 11.809], [6.963, 4.37, 15.958], [7.458, 5.213, 20.941], [1.247, 1.514, 13.003]]}, "structure_after_r2SCAN": {"cell_angstrom": [10.5, 10.5, 30.0], "elements": "O O Si O Si O O O O O Si Si O O O O O O O Si O O Si O O O O O Si O O O O Si O Si O Si O O Si O O O Si O O O Si O Si Si Si Si Si O O O O O O O O O Si Si Si Si O Si O Si O O O Hf O O O O O O O Hf Hf O O O O O Hf Hf O O O O O O Hf Hf O O Hf O Hf O O Hf Hf O Hf Hf O O Hf O Hf O O Hf O O O O O O Hf O Hf O O Hf O O O Hf O Hf Hf O O Hf Hf O C Ag O O C C O C C O O O O Ag O C O O O O O", "tags": "111011001000011111000100110010101011101010011011010000000011000001111111212212121112222111212211112111111221122112221222212122221122111211222112111111111111111111111", "positions_angstrom": [[2.235, 4.866, 9.672], [8.493, 2.181, 10.914], [1.257, 0.674, 9.336], [2.556, 7.418, 8.774], [5.704, 0.655, 15.708], [7.244, 10.53, 15.536], [2.048, 0.667, 7.947], [3.734, 3.728, 6.013], [1.306, 9.642, 9.874], [0.396, 8.59, 7.729], [4.088, 7.032, 8.424], [5.14, 9.681, 6.894], [4.251, 5.845, 7.336], [2.642, 3.551, 11.989], [5.483, 1.547, 14.376], [8.618, 1.121, 16.917], [0.294, 7.246, 9.978], [7.911, 4.312, 12.469], [7.866, 5.01, 7.624], [4.957, 4.532, 6.698], [5.914, 10.472, 8.096], [8.217, 10.493, 9.39], [1.022, 4.642, 8.587], [4.654, 8.32, 7.634], [6.116, 10.351, 12.488], [6.387, 8.939, 10.249], [7.579, 8.41, 7.925], [7.849, 2.363, 8.364], [7.368, 3.295, 11.368], [9.134, 9.117, 5.852], [4.774, 9.833, 15.684], [1.551, 3.405, 7.675], [7.001, 4.128, 10.022], [1.189, 8.236, 9.077], [7.352, 7.94, 12.52], [10.158, 5.921, 10.646], [4.767, 8.125, 11.995], [7.139, 3.821, 8.444], [3.354, 5.993, 11.824], [9.204, 5.132, 5.481], [2.242, 4.958, 11.303], [6.347, 9.361, 5.819], [3.873, 10.435, 6.221], [10.205, 4.654, 9.57], [6.23, 8.866, 11.859], [7.524, 7.031, 5.738], [6.055, 5.849, 12.045], [10.317, 1.381, 9.151], [2.306, 0.413, 6.363], [2.076, 1.544, 10.416], [7.704, 5.474, 6.076], [7.001, 9.549, 8.919], [0.225, 5.644, 5.869], [2.143, 3.384, 6.133], [7.676, 8.526, 6.299], [5.615, 3.677, 7.914], [6.231, 4.824, 5.669], [2.024, 1.841, 5.63], [4.858, 6.61, 9.771], [6.087, 2.45, 11.93], [0.423, 7.21, 5.413], [0.58, 5.734, 7.463], [1.295, 9.807, 5.698], [1.266, 4.502, 5.304], [0.193, 8.676, 6.138], [4.796, 6.604, 11.398], [7.669, 6.145, 12.473], [8.727, 1.51, 9.454], [8.723, 6.285, 11.185], [5.412, 1.274, 12.78], [3.829, 1.208, 12.388], [2.518, 1.959, 11.88], [10.389, 6.618, 22.616], [8.944, 7.819, 20.238], [8.639, 9.371, 24.39], [6.892, 8.082, 24.01], [1.742, 8.162, 20.201], [3.394, 4.099, 22.426], [1.568, 0.17, 20.798], [5.143, 1.688, 24.449], [10.069, 2.312, 19.481], [8.276, 6.181, 16.656], [6.89, -0.172, 18.767], [10.396, 2.84, 24.014], [1.641, 0.255, 22.916], [6.897, 4.09, 22.43], [1.645, 1.689, 24.443], [5.152, 5.344, 20.825], [5.083, 8.011, 20.404], [8.623, -0.076, 20.764], [10.39, 8.083, 24.009], [3.425, 9.245, 20.216], [5.137, 9.373, 24.384], [8.641, 6.931, 24.437], [5.244, 0.027, 20.758], [3.611, 5.465, 18.66], [3.372, 0.496, 18.971], [6.749, 5.17, 18.736], [8.641, 5.5, 22.91], [5.138, 6.742, 18.664], [3.814, 8.44, 18.327], [1.46, 1.262, 16.906], [6.624, 3.989, 20.33], [5.013, 6.934, 16.644], [3.352, 4.383, 20.222], [5.138, 6.933, 24.436], [5.141, 4.128, 24.382], [3.746, 8.346, 16.387], [10.538, 9.061, 20.39], [1.637, 9.374, 24.381], [5.14, 5.502, 22.91], [8.656, 0.955, 18.962], [6.993, 7.701, 18.719], [8.645, 1.686, 24.451], [5.142, 0.255, 22.922], [1.643, 4.129, 24.378], [5.341, 1.226, 19.021], [6.895, 9.341, 22.432], [3.392, 6.621, 22.612], [6.896, 2.837, 24.017], [3.394, 1.369, 22.628], [1.907, 3.088, 19.581], [6.891, 6.615, 22.62], [1.615, 5.292, 20.842], [3.389, 9.345, 22.426], [10.394, 4.094, 22.427], [3.394, 2.84, 24.012], [6.894, 1.366, 22.635], [8.459, 6.277, 18.995], [1.956, 6.756, 16.665], [10.392, 1.369, 22.63], [8.643, 0.252, 22.923], [10.42, 10.275, 18.777], [5.449, 1.492, 17.043], [2.963, 7.756, 14.282], [3.39, 8.085, 24.006], [9.393, 10.046, 15.552], [6.9, 9.024, 20.285], [1.64, 5.504, 22.904], [8.646, 4.127, 24.385], [10.385, 9.344, 22.43], [1.446, 1.219, 19.054], [10.583, 4.172, 20.153], [1.642, 6.933, 24.432], [2.374, 8.244, 13.39], [8.829, 8.227, 14.503], [7.221, 2.291, 19.484], [8.433, 6.195, 13.932], [7.76, 5.28, 16.085], [1.021, 1.622, 14.153], [1.757, 8.706, 12.539], [8.459, 0.229, 16.005], [1.99, 5.584, 16.657], [1.934, 9.64, 16.374], [10.18, 5.337, 18.64], [0.324, 2.437, 14.712], [1.649, 0.564, 14.748], [9.711, 4.237, 13.891], [1.955, 4.438, 16.552], [1.651, 0.318, 16.111], [4.83, 2.94, 19.957], [0.757, 5.433, 11.799], [7.224, 4.326, 15.696], [8.571, 5.004, 20.67], [1.232, 1.566, 12.866]]}, "run_times": ["melt and quench of 2 cells with the learned potential PET-MAD, 64 runs (165 atoms): 2,186 to 5,695 s each on 4 vCPUs (AMD EPYC, Intel Xeon).", "r²SCAN relaxation, 126 runs (165 atoms): 220 to 1,682 s each on 16 vCPUs (AMD EPYC, Intel Xeon).", "HSE06 single point, 4 runs (165 atoms): 579 to 944 s each on 16 vCPUs (AMD EPYC, Intel Xeon)."]}